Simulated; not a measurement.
{"formula": "Y2(SeO4)3", "space_group": "R-3c", "property": "spin–orbit splittings at the band edges", "method": {"name": "r²SCAN with spin–orbit coupling", "program": "dft", "known_error": "In our tests on 11 semiconductors with no atom heavier than tellurium, r²SCAN's split-off energies were typically 5% under the measured ones (in Carrier and Wei, arXiv:cond-mat/0403409), while its gaps are usually too narrow, and its spin splittings have had only one test against measurement (Sakano et al., arXiv:1205.3005)."}, "notes": ["The bands, and so the gap, were made self-consistent with spin–orbit coupling, with no atom moved.", "The crystal has an inversion, which with time reversal keeps every level twofold, so no band's spins are split.", "The remaining notes are on the crystal's structure and ground state.", "The gap in r²SCAN is typically 20 to 30% too narrow, by our tests."], "values": {"r²SCAN_gap_without_the_coupling_eV": 5.12, "r²SCAN_gap_with_the_coupling_eV": 5.12, "valence_top_at": "Γ", "conduction_bottom_at": "Γ", "valence_spin_splitting_meV": 0, "valence_spin_splitting_coefficient_α_eV_Å": 0, "conduction_spin_splitting_meV": 0, "conduction_spin_splitting_coefficient_α_eV_Å": 0}, "structure": {"cell": {"a": 9.534, "c": 25.081}, "sites": [["Y", "12c", 0, 0, 0.1453], ["Se", "18e", 0.2834, 0, 0.25], ["O", "36f", 0.0415, 0.2068, 0.1981], ["O", "36f", 0.0302, 0.2062, 0.9046]], "relaxed_in": "r²SCAN", "starting_structure": "a guess, made by putting other elements into another crystal's structure, and relaxing or resizing it with learned potentials"}, "ground_state": {"method": "r²SCAN", "program": "dft", "energy_above_hull_meV_per_atom": 0, "magnetic_order": "none"}, "notes_on_the_results": {"notes": ["Without the coupling, neither edge is a threefold level that lies clear of the other bands, so no split-off energy is given."]}, "run_times": {"this_property": ["r²SCAN+SOC single point with band energies (34 atoms, 16 k-points, with a search for the band edges over many further k-points): 24 s on 16 vCPUs (AMD EPYC)."]}}